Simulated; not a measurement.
{"formula": "Cs2SrP2O7", "space_group": "C2/c", "property": "point defect", "of": {"defect": "Sr vacancy"}, "method": {"name": "r²SCAN supercell at one k-point, searched from several starting structures in PBEsol, corrected for its size, and set against HSE06's band edges", "program": "VASP 6.6.1, with our DFT code for the band edges and the permittivity, and pydefect 0.10.1 for the correction"}, "notes": ["Charges from +2 to −2 were calculated, in a supercell of 72 atoms whose images lie 10.5 Å apart. There, at one mean-value k-point, away from Γ, VASP relaxed 17 defect structures with PBEsol, and then, with r²SCAN, the best at each charge that the defect held. A relaxation stops, often at its first step in the second functional, once it is predicted to gain under 4 meV more in the first or 8 meV in the second, and that gain is counted. One that runs out of steps may have up to 50 meV left. The size correction (after Kumagai and Oba) uses a static permittivity of 6.5 to 9.7 by axis.", "The remaining notes are on the crystal's structure and ground state.", "The gap in r²SCAN is typically 20 to 30% too narrow, by our tests."], "caution": "Some of these results are doubtful; see the notes after them.", "structure": {"cell": {"a": 10.58, "b": 6.079, "c": 13.522, "beta": 106.37}, "sites": [["Cs", "8f", 0.144, 0.2737, 0.6666], ["Sr", "4c", 0.25, 0.25, 0], ["P", "8f", 0.0351, 0.232, 0.3676], ["O", "4e", 0, 0.3278, 0.25], ["O", "8f", 0.0975, 0.2096, 0.1099], ["O", "8f", 0.1059, 0.0132, 0.3699], ["O", "8f", 0.1208, 0.4145, 0.4281]], "relaxed_in": "r²SCAN", "starting_structure": "a measured one from the Crystallography Open Database"}, "values": {"stable_charges": null, "transition_levels": null, "formation_energy_with_fermi_level_at_valence_band_top_eV": null, "formation_energy_with_fermi_level_in_mid_gap_eV": null}, "ground_state": {"method": "r²SCAN", "program": "our DFT code", "energy_above_hull_meV_per_atom": 0, "magnetic_order": "none"}, "notes_on_the_results": {"notes": ["The band edges are HSE06's, by our DFT code, 6.7 eV apart. Aligned by the mean electrostatic potential, HSE06's valence-band top lies 0.83 eV below r²SCAN's, and its conduction-band bottom 0.20 eV above r²SCAN's, whose gap is 5.72 eV with the supercell's settings. Unless it is said below, a deep level stays put while those edges move, so its depth changes by that edge's shift.", "The defect's levels aren't settled, since at a charge of 0 the whole cell rearranged. Started from the same rearrangement, the perfect supercell gains nothing that matters in PBEsol, so the rearrangement is the defect's own, and reaches too far for this cell.", "The study goes on without counting those runs of the defect, so none of the numbers below is settled. As the Fermi level rises through the gap, the defect's charge goes from 0 to −1, then −2. (0/−1) isn't settled: at a charge of 0, a state that holds its hole may be missing. (−1/−2) lies 2.06 eV above the valence-band top and 4.68 eV below the conduction-band bottom: its hole traps itself on a pair of O that were 2.53 Å apart. That comes from the closed shell's own orbital, counted from the band edge, which avoids the self-interaction that spreads such a carrier. This level moves with that edge, so HSE06's shift is no part of its depth. It isn't known whether the defect can turn positive.", "At a charge of −2, its 6 nearest O (at first 2.49 to 2.54 Å away) move about 0.3 Å outwards. At a charge of −1 the defect has the trapped hole. It is shared by two O, which close from 2.53 to 2.33 Å and hold 62% and 28% of its orbital.", "Formation energy, not settled: −0.23 eV with the Fermi level in mid-gap (4.20 eV or less at the valence-band top and −6.97 eV at the conduction-band bottom), under the conditions of growth that favour the defect most, with a chemical potential, counted from the element at 0 K, of −7.03 eV for Sr, in equilibrium with O₂ gas at 1000 K and 1 bar and solid CsPO₃ from the Materials Project. Under the conditions that favour it least, it costs 3.51 eV more. Where the energy is below zero, the defect would form until it had moved the Fermi level.", "At a charge of −1 the defect can capture an electron from the conduction-band bottom, which frees 4.68 eV. Its luminescence isn't settled, since its levels aren't, so these numbers are only for information. The atoms then move, by 6.3 amu^½ Å in mass-weighted distance, and give 1.27 eV to phonons, so the emission peaks at 3.41 eV. Of that relaxation, 0.36 eV is the correction for the cell's size, mostly for the ions' polarisation beyond it. The motion and its forces are only those within the cell. By the forces that set off that motion, the phonons' mean energy is 77 meV, and so the Huang–Rhys factor is 17. That makes the band 0.74 eV wide at half its height in the cold, and 0.77 eV at 300 K. The two states' parabolas cross 2.3 eV up, which is the classical barrier to capture without light. Any error in HSE06's gap passes into these energies.", "At a charge of +2 and 0 at least one starting structure didn't settle, or rearranged the whole cell, and is left out. At a charge of 0 or above, the vacancy's holes can bond the anions around it in many ways. So further starting structures brought those anions together, or moved one towards the empty site. The most promising new structures, if any, were also relaxed in r²SCAN, and count where it finds them clearly lower. A still lower one isn't ruled out.", "These further numbers aren't settled. A state at a charge of 0 isn't counted, since the whole cell rearranged. If it is counted, then by r²SCAN's own states, at 0, −1 and −2, without the trapped one, (0/−2) lies 0.93 eV above the valence-band top, and the metastable (0/−1) lies 1.12 eV above the valence-band top. A carrier in a wide orbital is counted from its band edge there, and moves with it from r²SCAN to HSE06. The energy of so spread a hole depends on the cell. At its one k-point, the perfect crystal's highest filled level lies 0.04 eV below the valence-band top."], "on_the_method": {"known_error": "This sort of defect wasn't checked systematically, but donors' levels deeper than 0.1 eV were 0.4 eV from measured ones on average, and anion vacancies' 0.6 eV; formation energies were 0.5 eV off for Schottky and Frenkel pairs, nearly all in halides, and a like calculation of neutral oxygen vacancies was 0.8 eV off."}}, "run_times": {"this_property": ["Our DFT code, r²SCAN single point (24 atoms, 30 k-points): 20 s on 4 vCPUs (Intel Xeon).", "Our DFT code, HSE06 single point (24 atoms, 15 k-points): 90 s on 16 vCPUs (Intel Xeon).", "Our DFT code, r²SCAN single point with band energies (24 atoms, 50 k-points, bands at 4 k-points): 10 s on 16 vCPUs (Intel Xeon).", "Our DFT code, r²SCAN DFPT Γ-point phonons, permittivity and Born charges with their ground state (24 atoms, 30 k-points, further k-points of its own for the field's response): 36 s on 16 vCPUs (AMD EPYC).", "pydefect, finite-size charge corrections, 17 runs: 2 to 4 s each on 4 vCPUs, summing to 41 s.", "Its runs, timed or not, include those on the perfect crystal, and any on an element, but not those behind its hull of competing phases."]}}